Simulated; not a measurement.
{"formula": "C18H6Mn3O12", "space_group": "P2_1/c", "property": "relaxed structure and formation energy", "method": {"name": "r²SCAN+rVV10", "program": "dft", "known_error": "On molecular and organic crystals with hydrogen in our tests, none with a Hubbard U, it put 14 formation energies 0.1 eV per atom below their measured enthalpies, and made volumes 5% too small, on average. Its competing phases and elements may have used any of our builds. Put on one zero, their energies agreed within 0.13 meV per atom in nine of ten, but about one magnetic run in fifty ended in another state."}, "notes": ["The hull is built from a list of measured and predicted phases of these elements, in the same method. Most of those were relaxed by a learned potential and then loosely by DFT, which in a few left the potential's cell as it was.", "In our tests the cohesive energies of 22 transition metals missed by 0.4 eV per atom on average, and a compound carries its elements' errors in proportion.", "An organic compound can lie far above the hull and still keep, since its bonds change only over high barriers.", "The groups are judged by their atoms' distances, and leave out bonds to metals.", "A label such as Mn1 counts that element's sites, in the structure's order.", "The formation energy is relative to antiferromagnetic δ-Mn (lower in r²SCAN+rVV10 than its usual form), H₂ molecules, graphite and O₂ molecules.", "Our list of phases has no other structure of this formula, so none was compared.", "Without a U, the gap in r²SCAN+rVV10 of a compound with moments on an open d shell can be several times too narrow.", "r²SCAN+rVV10 can choose the wrong magnetic order, or give one to a crystal that really has none."], "caution": "Some of these results are doubtful; see the notes after them.", "values": {"formation_energy_eV_per_atom": -0.75, "energy_above_hull_meV_per_atom": 182, "cohesive_energy_eV_per_atom": 5.81, "band_gap_eV": 1.42, "gap_is_direct": true, "least_direct_gap_eV": 1.42, "density_g_per_cm3": 2.5, "volume_Å3_per_atom": 9.85, "magnetic_order": "ferrimagnetic", "kind_of_order_is_decided_in_this_method": false, "net_moment_μB_per_formula_unit": 1.67, "covalent_groups_of_non_metals_per_formula_unit": {"C9H3O6": 2}, "dimensions_of_bonding": 3, "is_polar": false, "nearest_neighbours_Å": {"H–C": 1.08, "C–O": 1.25, "C–C": 1.38, "Mn–O": 2.06}, "neighbours": {"Mn1": "6 O (2 at 2.06, 2 at 2.16 and 2 at 2.17 Å) [MnO₆ octahedron, angles 83 to 97°]", "Mn2": "7 O (6 at 2.09 to 2.37 and 1 at 2.86 Å) [2 more O at 3.30 to 3.34 Å]", "H1, H2 and H3": "1 C at 1.08 Å", "C1, C2 and C5": "2 O at 1.25 to 1.28 Å (119 to 125° apart) and 1 C at 1.49 to 1.50 Å", "C3, C4 and C8": "3 C at 1.39 to 1.50 Å", "C6, C7 and C9": "1 H at 1.08 Å and 2 C at 1.38 to 1.40 Å (C–C–C 120 to 122°)", "O1": "1 C at 1.27 Å and 3 Mn (1 at 2.16, 1 at 2.31 and 1 at 2.86 Å)", "O2 and O3": "1 C at 1.27 to 1.28 Å and 2 Mn at 2.16 to 2.37 Å", "O4, O5 and O6": "1 C at 1.25 to 1.26 Å and 1 Mn at 2.06 to 2.10 Å (C–O–Mn 128 to 144°)"}, "shortest_distances_of_other_pairs_Å": {"Mn–C": 2.72, "Mn–Mn": 3.31}, "lowest_mixture_of_other_formulas": [{"formula": "MnCO3", "space_group": "R-3c", "share_of_atoms": 0.385, "formation_energy_eV_per_atom": -1.782, "structure_is_from": "the Materials Project"}, {"formula": "C", "share_of_atoms": 0.385}, {"formula": "H2O", "space_group": "R-3", "share_of_atoms": 0.231, "formation_energy_eV_per_atom": -1.067, "structure_is_from": "the Materials Project"}], "energy_above_that_mixture_meV_per_atom": 182}, "structure": {"cell": {"a": 11.298, "b": 6.475, "c": 12.737, "beta": 124.5}, "sites": [["Mn", "2a", 0, 0, 0], ["Mn", "4e", 0.0961, 0.2155, 0.2731], ["H", "4e", 0.3837, 0.6587, 0.4285], ["H", "4e", 0.3734, 0.1624, 0.0281], ["H", "4e", 0.4388, 0.619, 0.0726], ["C", "4e", 0.1386, 0.6711, 0.2201], ["C", "4e", 0.1666, 0.6201, 0.9852], ["C", "4e", 0.2736, 0.658, 0.2259], ["C", "4e", 0.2877, 0.6448, 0.1232], ["C", "4e", 0.3044, 0.1479, 0.1968], ["C", "4e", 0.3967, 0.6571, 0.3506], ["C", "4e", 0.4262, 0.638, 0.1501], ["C", "4e", 0.4524, 0.1496, 0.226], ["C", "4e", 0.4678, 0.1563, 0.125], ["O", "4e", 0.048, 0.6854, 0.6608], ["O", "4e", 0.0491, 0.7201, 0.9374], ["O", "4e", 0.12, 0.547, 0.2864], ["O", "4e", 0.1905, 0.5021, 0.9216], ["O", "4e", 0.2039, 0.1162, 0.082], ["O", "4e", 0.2878, 0.1775, 0.2857]], "relaxed_in": "r²SCAN+rVV10", "before_relaxation": {"source": "a measured one from the Crystallography Open Database", "space_group": "P2_1/c", "cell": {"a": 11.314, "b": 6.596, "c": 12.856, "beta": 124.2}, "sites": [["Mn", "2a", 0, 0, 0], ["Mn", "4e", 0.096, 0.2137, 0.2739], ["H", "4e", 0.3844, 0.6605, 0.4122], ["H", "4e", 0.3907, 0.1619, 0.0472], ["H", "4e", 0.4383, 0.631, 0.0831], ["C", "4e", 0.1373, 0.6713, 0.2165], ["C", "4e", 0.1675, 0.6251, 0.9842], ["C", "4e", 0.2725, 0.6602, 0.2223], ["C", "4e", 0.2884, 0.6482, 0.1216], ["C", "4e", 0.3046, 0.1485, 0.199], ["C", "4e", 0.3948, 0.6599, 0.3454], ["C", "4e", 0.4264, 0.6422, 0.1488], ["C", "4e", 0.4532, 0.1525, 0.2283], ["C", "4e", 0.4704, 0.1586, 0.1299], ["O", "4e", 0.0485, 0.6855, 0.66], ["O", "4e", 0.0539, 0.7311, 0.9362], ["O", "4e", 0.117, 0.546, 0.2789], ["O", "4e", 0.1897, 0.5024, 0.9237], ["O", "4e", 0.2061, 0.1163, 0.0868], ["O", "4e", 0.2878, 0.1773, 0.2866]]}}, "measured": ["Measured at an unlisted temperature: a = 11.314 Å, b = 6.596 Å, c = 12.856 Å and β = 124.20° (Mahata et al., Chemical communications (Cambridge, England), 2008; COD 7102945). The relaxed volume is 3.2% smaller. In the measured cell, the relaxed fractional coordinates put every atom but H within 0.10 Å of its measured place, and every H within 0.22 Å. A measured place of H is often rough, above all where it was found with X-rays, which hardly see H and put it too near the atom that it is bonded to."], "notes_on_the_results": {"notes": ["DFT reaches this structure both by itself and after a learned potential has taken the relaxation's first steps. No distortion of lower symmetry was looked for, except any that an order of spins or orbitals brings, so the crystal may be unstable against one.", "The formula unit of a net moment is C6H2MnO4.", "Through its 6 O, Mn1 shares edges with 2 Mn, and corners with 2 Mn (Mn–O–Mn 131°). Through its 7 O, Mn2 shares edges with 3 Mn, and a corner with 1 Mn. That count leaves out C.", "The magnetic order is undecided, since the lowest states are too close to rank with confidence.", "The gap depends on the order: in r²SCAN+rVV10 and on the same k-points, another state, with opposed spins and no net moment, has a gap that is 0.07 eV wider.", "The band gap is direct, at the zone-boundary point k = (0.5, 0, 0). Both edges of the gap belong to the minority spin. The valence bands are as high at the zone-boundary point k = (0, 0.5, 0.5), to within 0.01 eV. Here k is in the reciprocal axes of the conventional cell."]}, "run_times": {"relaxation_and_ground_state": ["The learned potential PET-OMat, first guess at the structure, which DFT may not use (78 atoms): 38 s on 4 vCPUs (AMD EPYC).", "r²SCAN+rVV10 single point, 30 runs (spin-polarised): from 14 s (78 atoms, 12 k-points, light settings) to 60 s (156 atoms, 24 k-points) on 16 vCPUs (AMD EPYC), summing to 12 min.", "r²SCAN+rVV10 relaxation, 2 runs (78 atoms, 12 k-points, spin-polarised): 36 s (7 steps) and 53 s (8 steps) on 16 vCPUs (AMD EPYC).", "r²SCAN+rVV10 single point with band energies, 3 runs (78 atoms, 48 k-points, spin-polarised): from 66 s (bands at 22 k-points) to 91 s (bands at 43 k-points) on 16 vCPUs (AMD EPYC), summing to 3.8 min.", "Together these used 4.6 vCPU-hours."]}}